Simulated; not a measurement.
{"formula": "GdPt2", "space_group": "Fd-3m", "property": "magnetic moments under pressure", "method": {"name": "r²SCAN, from cells of slightly less and more volume with the shape and atoms relaxed, at 0 K", "program": "dft", "known_error": "In our tests of r²SCAN on three strongly magnetic metals, the net moment's fall with pressure was within 12% of the measured one in two of them, but three times too small in YFe₂, and in 29 crystals whose d ln m/d ln V was 1 or more, another meta-GGA found no magnetic order in half, and typically differed by a factor of two in the rest."}, "notes": ["The values leave out spin–orbit coupling.", "The remaining notes are on the crystal's structure and ground state.", "A real form can lie above another if it is made at high pressure or temperature. DFT can also misrank two forms, as r²SCAN puts rutile above anatase, and hcp Co above bcc.", "r²SCAN can choose the wrong magnetic order in a metal."], "caution": "The crystal's structure or ground state is in some doubt; see the notes after the results.", "values": {"log_moment_slope_with_log_volume": 0.1, "hydrostatic_bulk_modulus_GPa": 174}, "structure": {"origin_choice": 2, "cell": {"a": 7.676}, "sites": [["Gd", "8a", 0.125, 0.125, 0.125], ["Pt", "16d", 0.5, 0.5, 0.5]], "relaxed_in": "r²SCAN", "starting_structure": "a measured one from the Crystallography Open Database"}, "ground_state": {"method": "r²SCAN", "program": "dft", "energy_above_hull_meV_per_atom": 17, "magnetic_order": "ferromagnetic", "kind_of_order_is_decided_in_this_method": false}, "notes_on_the_results": {"notes": ["With 2% less and more volume (steps of 0.02 in ln V), and the shape and atoms relaxed, in the same magnetic order, the pressure changes by +3.66 and −3.32 GPa, which is a bulk modulus of 174 GPa.", "The integral of the spin density's size, which is 2.47 μB per atom, changes by −0.20% when squeezed and by +0.19% when stretched, so d ln m/d ln V is 0.10. The net moment changes by −0.007 and +0.005 μB per formula unit.", "The remaining notes are on the crystal's structure and ground state.", "The crystal lies 17 meV per atom above another structure of this formula, one from our own calculations in space group Cmcm.", "The magnetic order is undecided, since the lowest states are too close to rank with confidence."]}, "run_times": {"this_property": ["r²SCAN relaxation in a fixed cell, 3 runs (6 atoms, 9×9×9 k-mesh, spin-polarised, 1 step): 5 to 9 s each on 16 vCPUs (AMD EPYC), summing to 23 s."]}}